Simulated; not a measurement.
{"formula": "Al4Sb3As", "space_group": "P-43m", "property": "point defect", "of": {"defect": "As on Sb's site"}, "method": {"name": "r²SCAN+rVV10 supercell at one k-point, searched from several starting structures in PBEsol, corrected for its size, and set against HSE06's band edges, with the energies of the states that are stable or nearly so from a larger supercell of 96 atoms", "program": "VASP 6.6.1, with our DFT code for the band edges and the permittivity, and pydefect 0.10.1 for the correction", "known_error": "This sort of defect wasn't checked systematically, but donors' levels deeper than 0.1 eV were 0.4 eV from measured ones on average, and anion vacancies' 0.6 eV; formation energies were 0.5 eV off for Schottky and Frenkel pairs, nearly all in halides, and a like calculation of neutral oxygen vacancies was 0.8 eV off; those tests had no larger supercell."}, "notes": ["Charges from +2 to −2 were calculated, in a supercell of 48 atoms whose images lie 10.5 Å apart. There, at one mean-value k-point, away from Γ, VASP relaxed 15 defect structures with PBEsol, and then, with r²SCAN+rVV10, the best at each charge that the defect held. A relaxation stops, often at its first step in the second functional, once it is predicted to gain under 4 meV more in the first or 8 meV in the second, and that gain is counted. One that runs out of steps may have up to 50 meV left. The size correction (after Kumagai and Oba) uses a static permittivity of 11.3.", "An electron that might trap itself beside it wasn't sought. Only the nearest neighbours are listed, so longer bonds may be left out.", "The remaining notes are on the crystal's structure and ground state.", "Without spin–orbit coupling, a narrow gap in r²SCAN+rVV10 of a compound of Sb, Te, Hg or Tl can be too wide as well as too narrow.", "With spin–orbit coupling a gap in r²SCAN+rVV10 is usually too narrow, so it needn't be nearer the real one than the gap without."], "caution": "Some of these results are doubtful; see the notes after them.", "values": {"host_band_gap_eV": 1.42, "stable_charges": [0], "transition_levels": [], "formation_energy_with_fermi_level_at_valence_band_top_eV": {"0": 0.04}, "formation_energy_with_fermi_level_in_mid_gap_eV": 0.04, "growth_for_these_energies": {"favours_the_defect": "most", "chemical_potentials_from_elements_at_0_K_eV": {"As": -0.74, "Sb": 0.0}, "in_equilibrium_with": ["the phases into which the crystal would decompose, in its place", "solid AlAs from the Materials Project"]}}, "structure": {"cell": {"a": 6.035}, "sites": [["Al", "4e", 0.2402, 0.2402, 0.2402], ["Sb", "3c", 0, 0.5, 0.5], ["As", "1a", 0, 0, 0]], "relaxed_in": "r²SCAN+rVV10", "starting_structure": "an ordered model of a disordered alloy, made by putting other elements into a structure from the Materials Project or the Crystallography Open Database and relaxing it with the learned potential PET-OMat"}, "ground_state": {"method": "r²SCAN+rVV10", "program": "our DFT code", "energy_above_hull_meV_per_atom": 25, "magnetic_order": "none"}, "notes_on_the_results": {"notes": ["Aligned by the mean electrostatic potential, HSE06's valence-band top lies 0.21 eV below r²SCAN+rVV10's, and its conduction-band bottom 0.08 eV above r²SCAN+rVV10's, whose gap is 1.13 eV with the supercell's settings. These values leave out spin–orbit coupling, which narrows the ground state's gap by 0.18 eV. Unless it is said below, a deep level stays put while those edges move, so its depth changes by that edge's shift.", "With r²SCAN+rVV10, VASP also relaxed the states that are stable or nearly so in a larger supercell, of 96 atoms whose images lie 14.8 Å apart, and corrected them likewise. That changed their energies by +0.01 eV at 0. The results include those changes, while the structures and any other state's energy are the first cell's. Counting from the valence-band top, the first cell alone gave no level in the gap.", "The defect is neutral at every Fermi level, with no level in the gap.", "At a charge of 0, it has 4 Al at 2.50 Å, where Sb had 4 Al at 2.65 Å.", "These energies put the crystal 25 meV per atom above its competing phases of other formulas, which is within the functional's error, so it is taken as level with them, which narrows the chemical potentials' range or fixes them.", "With the Fermi level at the valence-band top, the formation energy is 2.87 eV at a charge of +2. By these runs that charge is never stable, and in a larger cell the defect may not keep it."]}, "run_times": {"this_property": ["Our DFT code, r²SCAN single point, 2 runs (8 atoms): 6 s (54 k-points) and 7 s (256 k-points) on 4 vCPUs (AMD EPYC).", "Our DFT code, r²SCAN single point with band energies, 3 runs (8 atoms): from 5 s (54 k-points, bands at 4 k-points) to 6 s (5×5×5 k-mesh, bands at 4 k-points) on 4 vCPUs (AMD EPYC), summing to 17 s.", "Our DFT code, HSE06 single point with band energies (8 atoms, 5×5×5 k-mesh, bands at 1 k-point): 32 s on 16 vCPUs (AMD EPYC).", "Our DFT code, r²SCAN DFPT Γ-point phonons, permittivity and Born charges with their ground state (8 atoms, 5×5×5 k-mesh, 5×5×5 k-mesh for the density and further k-points of its own for the field's response): 25 s on 16 vCPUs (AMD EPYC).", "pydefect, finite-size charge corrections, 15 runs: 2 s each on 4 vCPUs, summing to 30 s.", "Its runs, timed or not, include those on the perfect crystal, and any on an element, but not those behind its hull of competing phases."]}}